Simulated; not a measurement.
{"formula": "Ca2P2S6", "space_group": "P2_1/c", "property": "effective masses", "method": {"name": "r²SCAN without spin–orbit coupling or phonons, as the bare bands' conductivity masses, averaged over each edge's carriers at 300 K", "program": "The DFT code and BoltzTraP2 26.3.1", "known_error": "In our tests against HSE06 with spin–orbit coupling, r²SCAN's mean masses were 8% off for the electrons of 12 semiconductors and 13% off for the holes of nine, which were mostly too light."}, "notes": ["A carrier's mass is the harmonic mean over directions.", "The distance to the next band is the least at one k-point, among the states within 0.1 eV of the edge.", "Coordinates of k are in the reciprocal axes of the conventional cell.", "The remaining notes are on the crystal's structure and ground state.", "The gap in r²SCAN is typically 20 to 30% too narrow, by our tests."], "values": {"electron_mass_mₑ": 1.7, "electron_masses_by_direction_mₑ": {"at 5° from the normal to the bc plane": 0.96, "at 5° from c": 2.0, "along b": 3.5}, "electron_density_of_states_mass_mₑ": 2.4, "effective_density_of_conduction_states_at_300_K_per_cm3": 9.1e+19, "conduction_bottom_at": "zone-boundary point k = (0.5, 0, 0)", "distance_to_the_next_conduction_band_eV": 0.0, "hole_mass_mₑ": 2.4, "hole_masses_by_direction_mₑ": {"at 13° from c": 1.6, "at 13° from the normal to the bc plane": 2.3, "along b": 5.0}, "hole_density_of_states_mass_mₑ": 6.1, "effective_density_of_valence_states_at_300_K_per_cm3": 3.7e+20, "valence_top_at": "near k = (0.48, 0.29, −0.33)", "distance_to_the_next_valence_band_eV": 0.0}, "structure": {"cell": {"a": 6.573, "b": 7.32, "c": 11.134, "beta": 124.06}, "sites": [["Ca", "4e", 0.213, 0.1192, 0.2523], ["P", "4e", 0.1354, 0.6086, 0.066], ["S", "4e", 0.0796, 0.1937, 0.9325], ["S", "4e", 0.2752, 0.6931, 0.9532], ["S", "4e", 0.3833, 0.0069, 0.7592]], "relaxed_in": "r²SCAN", "starting_structure": "a calculated one from the Materials Project"}, "ground_state": {"method": "r²SCAN", "program": "dft", "energy_above_hull_meV_per_atom": 0, "magnetic_order": "none"}, "run_times": {"this_property": ["r²SCAN single point with band energies, 6 runs (20 atoms, 24 k-points): from 6 s (bands at 40 k-points) to 31 s (bands at 320 k-points) on 16 vCPUs, summing to 2.2 min.", "r²SCAN single point with band energies (20 atoms, 24 k-points, bands at 1 k-point): 7 s on 4 vCPUs (AMD EPYC).", "BoltzTraP2, band interpolation and Boltzmann transport (20 atoms, 10 bands, 694 irreducible k-points): 11 s on 4 vCPUs (AMD EPYC).", "Together these used 37 vCPU-minutes."]}}